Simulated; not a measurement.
{"formula": "Na2Ca3Si3O10", "space_group": "C2/c", "property": "electric field gradients and quadrupole couplings", "method": {"name": "r²SCAN", "program": "dft", "known_error": "In our tests on 74 crystals, 83 quadrupole couplings of various elements lay typically 10% from the measured ones, and within 25% four times in five, though small ones can be far off."}, "notes": ["The gradients are for atoms at rest. Vzz is the tensor's principal value of largest size. A coupling is the size of eQVzz/h, for the isotope's tabulated quadrupole moment Q (Stone, IAEA, INDC(NDS)-0833, 2021). A site's number counts its element's sites in the structure's order.", "The remaining notes are on the crystal's structure and ground state.", "The gap in r²SCAN is typically 20 to 30% too narrow, by our tests."], "caution": "Some of these results are doubtful; see the notes after them.", "structure": {"cell": {"a": 16.286, "b": 5.134, "c": 11.315, "beta": 93.16}, "sites": [["Na", "8f", 0.0441, 0.232, 0.9656], ["Ca", "4c", 0.25, 0.25, 0], ["Ca", "8f", 0.1519, 0.2363, 0.7074], ["Si", "4e", 0, 0.2042, 0.25], ["Si", "8f", 0.1512, 0.312, 0.3964], ["O", "8f", 0.043, 0.0366, 0.1507], ["O", "8f", 0.0677, 0.4146, 0.314], ["O", "8f", 0.1413, 0.4392, 0.5261], ["O", "8f", 0.1554, -0.0004, 0.3909], ["O", "8f", 0.227, 0.4635, 0.3375]], "relaxed_in": "r²SCAN", "starting_structure": "a measured one from the Crystallography Open Database"}, "values": {"sites": {"Na": {"Vzz_1e21_V_per_m2": 1.26, "asymmetry": 0.87, "Vzz_axis": "at 85° to its shortest bond (to O)", "isotope": "23Na", "quadrupole_coupling_size_MHz": 3.16, "highest_NQR_line_MHz": 1.77}, "Ca1": {"Vzz_1e21_V_per_m2": 4.76, "asymmetry": 0.42, "isotope": "43Ca", "quadrupole_coupling_size_MHz": 4.69, "highest_NQR_line_MHz": 0.987}, "Ca2": {"Vzz_1e21_V_per_m2": 2.59, "asymmetry": 0.59, "isotope": "43Ca", "quadrupole_coupling_size_MHz": 2.56, "highest_NQR_line_MHz": 0.529}, "Si1": {"Vzz_1e21_V_per_m2": -3.95, "asymmetry": 0.78}, "Si2": {"Vzz_1e21_V_per_m2": 3.48, "asymmetry": 0.63}, "O1": {"Vzz_1e21_V_per_m2": 4.36, "asymmetry": 0.19, "isotope": "17O", "quadrupole_coupling_size_MHz": 2.7, "highest_NQR_line_MHz": 0.805}, "O2": {"Vzz_1e21_V_per_m2": 6.14, "asymmetry": 0.7, "isotope": "17O", "quadrupole_coupling_size_MHz": 3.8, "highest_NQR_line_MHz": 1.06}, "O3": {"Vzz_1e21_V_per_m2": 3.97, "asymmetry": 0.24, "isotope": "17O", "quadrupole_coupling_size_MHz": 2.46, "highest_NQR_line_MHz": 0.729}, "O4": {"Vzz_1e21_V_per_m2": 4.23, "asymmetry": 0.08, "isotope": "17O", "quadrupole_coupling_size_MHz": 2.62, "highest_NQR_line_MHz": 0.784}, "O5": {"Vzz_1e21_V_per_m2": 4.08, "asymmetry": 0.2, "isotope": "17O", "quadrupole_coupling_size_MHz": 2.53, "highest_NQR_line_MHz": 0.752}}}, "ground_state": {"method": "r²SCAN", "program": "dft", "energy_above_hull_meV_per_atom": 0, "magnetic_order": "none"}, "notes_on_the_results": {"notes": ["Where the asymmetry is near 1, Vzz's sign and axis say little."]}, "run_times": {"this_property": ["r²SCAN single point with electric field gradients (36 atoms, 96 k-points): 13 s on 16 vCPUs (AMD EPYC)."]}}